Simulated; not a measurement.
{"formula": "DyCo(CN)6·4H2O", "space_group": "Cmcm", "property": "refractive index and optical absorption", "method": {"name": "r²SCAN+rVV10 by independent particles, moved to HSE06's gap, without excitons, local fields, phonons or spin–orbit coupling", "program": "our DFT code"}, "notes": ["The 4f electrons of Dy are held in the core, so every transition from or to them is missing, and the real crystal can absorb light below these onsets.", "The onsets share the error of HSE06's gap. In our tests on eight compounds of Cr, Fe, Co or Ni without moments, HSE06's gap was always wider than the measured one, by 0.5 to 2.3 eV, about as much as it lay above plain r²SCAN's.", "Coordinates of k are in the reciprocal axes of the conventional cell.", "The remaining notes are on the crystal's structure and ground state.", "Dy is calculated as trivalent, with its 4f electrons held in the core, so their moment and levels are left out. Its PAW file is pslibrary's, regenerated with an added f projector that was set by agreement with VASP.", "The gap in r²SCAN+rVV10 is usually too narrow, but the 4f levels that are left out, above all Pr's and Tb's, can really lie inside a wide gap, and make the real one narrower still.", "r²SCAN puts the magnetic metals Cr, Fe and Co too low in energy beside many of their compounds, so this crystal's energy above the hull may be too high."], "caution": "Some of these results are doubtful; see the notes after them.", "structure": {"cell": {"a": 7.26, "b": 12.423, "c": 13.37}, "sites": [["Dy", "4c", 0, 0.3237, 0.25], ["Co", "4a", 0, 0, 0], ["C", "8f", 0, 0.1366, 0.0564], ["C", "16h", 0.1827, 0.0443, 0.5887], ["O", "8f", 0, 0.345, 0.6014], ["O", "8g", 0.2456, 0.7114, 0.25], ["N", "8f", 0, 0.222, 0.0917], ["N", "16h", 0.2009, 0.4263, 0.1414], ["H", "8f", 0, 0.3143, 0.5344], ["H", "8f", 0, 0.4224, 0.5934], ["H", "16h", 0.1716, 0.306, 0.691]], "relaxed_in": "r²SCAN+rVV10", "starting_structure": "a measured one from the Crystallography Open Database"}, "values": {"refractive_index_at_long_wavelengths": 1.64, "electronic_permittivity": 2.69, "refractive_index_at_589_nm": 1.66, "refractive_index_at_589_nm_by_polarisation": {"along a": 1.67, "along b": 1.66, "along c": 1.65}, "birefringence_at_long_wavelengths": 0.009, "birefringence_at_589_nm": 0.01, "abbe_number": 52, "onset_of_direct_absorption_at_1_per_μm_eV": 6.96, "onset_above_band_gap_eV": 0.2, "onset_of_direct_absorption_at_10_per_μm_eV": 7.65, "direct_absorption_at_589_nm_per_μm": 0, "efficiency_of_an_ideal_solar_cell_0.5_μm_thick_by_direct_absorption_percent": 0.0}, "ground_state": {"method": "r²SCAN+rVV10", "program": "our DFT code", "energy_above_hull_meV_per_atom": 204, "magnetic_order_without_4f_moments": "none"}, "notes_on_the_results": {"notes": ["The shift to HSE06's gap, of 1.96 eV, is probably set by d or f levels. It would then be false for the other transitions, and this spectrum far from the real one.", "Every transition is moved up by 1.96 eV, which makes the least direct gap 6.82 eV, as in HSE06. The band gap in HSE06 is 6.76 eV, and without phonons nothing is absorbed between the two.", "The transition across r²SCAN+rVV10's least direct gap, at the zone-boundary point k = (0.5, 0.5, 0), is forbidden or nearly so: its Kane energy 2|p|²/m is under 0.01 eV. The first transition at that point whose mean Kane energy is 1 eV or more lies 0.90 eV higher.", "The polarisations' onsets lie close together: their spread, from where one reaches 1 per μm to where all do, is 0.01 eV.", "Up to 14 eV, the mean ε₂, smoothed, has peaks of 0.14 at 7.1 eV, 3.4 at 7.8 eV and 6.6 at 9.6 eV.", "If this gap lies between the filled and the empty d levels of Co, HSE06 may overstate it, since in pyrite it sets such levels over 1 eV farther apart than GW does (Zhang and Jiang, 2021, Front. Chem. 9, 747972). The onsets would then be too high, and the index too low."], "on_the_method": {"known_error": "In our test on pyrite, in which so large a shift was set by d levels, this method put the edge of absorption over 1 eV too high."}}, "run_times": {"this_property": ["Our DFT code, HSE06 single point with band energies (52 atoms, 12 k-points, bands at 4 k-points): 4.8 min on 16 vCPUs (AMD EPYC).", "Our DFT code, r²SCAN+rVV10 single point with independent-particle optics, 2 runs (52 atoms, 32 k-points): 42 s (1 k-point for the optics, 110 empty bands) and 7.5 min (158 empty bands) on 16 vCPUs.", "Together these used 3.5 vCPU-hours."]}}